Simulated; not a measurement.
{"formula": "NaTl2PuF6", "space_group": "C2/m", "property": "band gap", "method": {"name": "HSE06, without phonons or spin–orbit coupling", "program": "dft", "known_error": "We have no test on such magnets, and in our tests on four magnetic dioxides of actinides HSE06 missed the measured gap by 0.3 eV on average."}, "notes": ["The least direct gap is taken within one spin.", "Spin–orbit coupling, which is left out, may narrow this gap.", "In our tests on 202 insulators with thallium, it took 0.15 eV off the gap in the median, and up to 1.0.", "HSE06 with spin–orbit coupling isn't set up here for magnets.", "Coordinates of k are in the reciprocal axes of the conventional cell.", "The remaining notes are on the crystal's structure and ground state.", "A partly filled 5f shell has several states in r²SCAN, and a calculation can end in one that is up to 0.1 eV per atom above the lowest, with another gap and another ranking of the magnetic orders.", "r²SCAN puts the filled 5f levels of plutonium too high and the empty ones too low, so the real gap may be much wider than r²SCAN's, as it was by 1.5 to 2 eV in our tests of three dioxides.", "r²SCAN can choose the wrong magnetic order, or give one to a crystal that really has none."], "caution": "The crystal's structure or ground state is in some doubt; see the notes after the results.", "structure": {"cell": {"a": 10.726, "b": 6.183, "c": 6.491, "beta": 123.37}, "sites": [["Na", "2a", 0, 0, 0], ["Tl", "4i", 0.2623, 0, 0.7875], ["Pu", "2d", 0, 0.5, 0.5], ["F", "4i", 0.2488, 0, 0.3076], ["F", "8j", 0.0526, 0.2584, 0.807]], "relaxed_in": "r²SCAN", "starting_structure": "a calculated one from the Alexandria database"}, "values": {"band_gap_eV": 2.28, "gap_type": "indirect", "valence_top_at": "Γ", "conduction_bottom_at": "zone-boundary point k = (1, 0, 0)", "least_direct_gap_eV": 2.38, "least_direct_gap_at": "zone-boundary point k = (1, 0, 0)", "band_gap_with_spin_orbit_eV": null}, "ground_state": {"method": "r²SCAN", "program": "dft", "energy_above_hull_meV_per_atom": 58, "band_gap_eV": 0.49, "band_gap_with_spin_orbit_eV": 0.0, "magnetic_order": "ferromagnetic", "kind_of_order_is_decided_in_this_method": false}, "notes_on_the_results": {"notes": ["Both edges belong to the majority spin.", "The remaining notes are on the crystal's structure and ground state.", "The ground state's moments on plutonium are the spins alone, without the orbital moments that spin–orbit coupling brings. The real moments on plutonium, and their order, may be quite different, or they may vanish.", "The magnetic order is undecided, since the lowest states are too close to rank with confidence.", "The gap depends on the order: in r²SCAN and on the same k-points, another state, with opposed spins and no net moment, has a gap that is 0.10 eV wider."]}, "run_times": {"this_property": ["HSE06 single point with band energies, 2 runs (10 atoms, 48 k-points, bands at 4 k-points, spin-polarised): 2.0 to 3.0 min each on 16 vCPUs (Intel Xeon).", "PBEsol+U single point, 2 runs (10 atoms, 16 k-points, spin-polarised): 9 to 15 s each on 4 vCPUs (Intel Xeon).", "PBEsol+U search for the lowest filling of the orbitals (10 atoms, 16 k-points, spin-polarised, light settings): 33 s on 4 vCPUs (Intel Xeon).", "Together these used 84 vCPU-minutes."]}}